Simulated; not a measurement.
{"formula": "Ti2VPt5", "space_group": "Ibam", "property": "orbital make-up of the electronic states", "method": {"name": "r²SCAN, with Löwdin's projections of the states", "program": "our DFT code", "known_error": "In our tests on 61 crystals, our DFT code and VASP agreed within 0.05 eV on a centre and 1 point on a share nine times in ten, but another choice of orbitals often changes a share by 10 to 60% of itself, and typically moves a centre by 0.1 eV, or by 0.3 for an early metal's d and 0.7 for a metal's p."}, "notes": ["Our DFT code projects the states on free atoms' orbitals, made orthogonal by Löwdin's method, and our own script averages over energy, so counts and shares are approximate.", "A shell's centre is the mean energy of the middle 80% of its filled states, over all its element's atoms, and its marks are the means around their 10% and 90% points. Its count includes its share of the bonds, so a formally empty shell has one too.", "Energies are from the Fermi level, and states are counted down to −12 eV, or −17 for Ti 3d and V 3d. A shell may have gaps between its marks, so its centre is a mean and needn't be a level. Weight in a distant band can pull a mark far out, and the centre too.", "Densities of states are of both spins, and are converged to about 5%, except beside narrow peaks and in dips. Those at the Fermi level are averaged over about 0.1 eV, so beside a steep edge they take in its tail.", "The rest of the states lies in shells that aren't named, such as most elements' outer s, or in no orbital, as between the atoms. Most metals' empty p shells aren't projected on, so their neighbours' counts and shares take in part of that weight.", "These states are calculated without spin–orbit coupling, which would split Pt 5d.", "The remaining notes are on the crystal's structure and ground state.", "r²SCAN can give a metal moments that are too large, or that the real one lacks, and can choose the wrong order."], "structure": {"cell": {"a": 5.479, "b": 11.023, "c": 8.006}, "sites": [["Ti", "8j", 0.2196, 0.3603, 0], ["V", "4a", 0, 0, 0.25], ["Pt", "4b", 0.5, 0, 0.25], ["Pt", "8g", 0, 0.2461, 0.25], ["Pt", "8j", 0.216, 0.1066, 0]], "relaxed_in": "r²SCAN", "starting_structure": "a calculated one, made by putting other elements into a structure from the Materials Project or the Crystallography Open Database and relaxing it with the learned potential PET-OMat"}, "values": {"filled_shells": {"Ti 3d": {"electrons_per_atom": 2.8, "centre_eV": -2.61, "lower_mark_eV": -5.9, "upper_mark_eV": -0.4}, "V 3d": {"electrons_per_atom": 3.8, "centre_eV": -2.06, "lower_mark_eV": -5.3, "upper_mark_eV": -0.2}, "Pt 5d": {"electrons_per_atom": 8.9, "centre_eV": -3.93, "lower_mark_eV": -5.9, "upper_mark_eV": -1.7}}, "states_at_the_fermi_level_per_eV_per_atom": 0.64, "mean_states_per_eV_per_atom_in_ranges_from_the_fermi_level": {"−1.5 to 0 eV": 0.69, "−0.3 to 0 eV": 0.67, "0 to 0.3 eV": 0.75, "0 to 1.5 eV": 0.89}, "shares_at_the_fermi_level_percent": {"V 3d": 32, "Ti 3d": 27, "Pt 5d": 27, "the rest": 14}, "states_at_the_fermi_level_per_eV_per_atom_of_its_element": {"Ti 3d": 0.7, "V 3d": 1.65, "Pt 5d": 0.28}}, "ground_state": {"method": "r²SCAN", "program": "our DFT code", "energy_above_hull_meV_per_atom": 27, "magnetic_order": "antiferromagnetic"}, "notes_on_the_results": {"notes": ["Within 1.5 eV of the Fermi level the density of states, per eV and atom and averaged over about 0.1 eV, is highest (1.41) at +1.20 eV. Within 1.5 eV of the Fermi level it is lowest (0.49) at −1.00 eV."]}, "run_times": {"this_property": ["Our DFT code, r²SCAN single point with density of states (32 atoms, 140 k-points, 576-point k-mesh for the density of states, spin-polarised): 6.9 min on 16 vCPUs (AMD EPYC)."]}}